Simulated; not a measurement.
{"formula": "CsHgNbCl6", "space_group": "P312", "property": "orbital make-up of the electronic states", "method": {"name": "r²SCAN+rVV10, with Löwdin's projections of the states", "program": "our DFT code", "known_error": "In our tests on 61 crystals, our DFT code and VASP agreed within 0.05 eV on a centre and 1 point on a share nine times in ten, but another choice of orbitals often changes a share by 10 to 60% of itself, and typically moves a centre by 0.1 eV, or by 0.3 for an early metal's d and 0.7 for a metal's p."}, "notes": ["Our DFT code projects the states on free atoms' orbitals, made orthogonal by Löwdin's method, and our own script averages over energy, so counts and shares are approximate.", "A shell's centre is the mean energy of the middle 80% of its filled states, over all its element's atoms, and its marks are the means around their 10% and 90% points. Its count includes its share of the bonds, so a formally empty shell has one too.", "Energies are from the valence-band top, and states are counted down to −17 eV. A shell may have gaps between its marks, so its centre is a mean and needn't be a level. Weight in a distant band can pull a mark far out, and the centre too.", "The shares of the highest filled and the lowest empty state are means over any states that are degenerate with them. Those within 0.3 eV can differ, since a flatter band nearby can outweigh that state.", "The empty d shell of Cs isn't projected on, so the other atoms' shares take in part of that weight.", "These states are calculated without spin–orbit coupling, which would split Cs 5p and Hg 5d.", "The remaining notes are on the crystal's structure and ground state.", "The gap of a halide in r²SCAN+rVV10 is typically 25 to 35% too narrow, by our tests."], "caution": "Some of these results are doubtful; see the notes after them.", "structure": {"cell": {"a": 7.849, "c": 5.963}, "sites": [["Cs", "1a", 0, 0, 0], ["Hg", "1d", "1/3", "2/3", 0.5], ["Nb", "1f", "2/3", "1/3", 0.5], ["Cl", "6l", 0.4198, 0.0849, 0.7276]], "relaxed_in": "r²SCAN+rVV10", "starting_structure": "a calculated one from the Alexandria database"}, "values": {"filled_shells": {"Cs 5p": {"electrons_per_atom": 6.0, "centre_eV": -7.65, "lower_mark_eV": -7.7, "upper_mark_eV": -7.3}, "Hg 5d": {"electrons_per_atom": 10.0, "centre_eV": -4.28, "lower_mark_eV": -4.5, "upper_mark_eV": -3.8}, "Nb 4d": {"electrons_per_atom": 3.5, "centre_eV": null, "lower_mark_eV": null, "upper_mark_eV": -2.3}, "Cl 3p": {"electrons_per_atom": 5.4, "centre_eV": -2.96, "lower_mark_eV": -4.6, "upper_mark_eV": -1.7}}, "shares_within_0.3_eV_of_the_valence_band_top_percent": {"Cl 3p": 18, "Nb 4d": 13, "the rest": 70}, "shares_within_0.3_eV_of_the_conduction_band_bottom_percent": {"Nb 4d": 68, "Cl 3p": 26, "the rest": 6}, "shares_of_the_highest_filled_state_percent": {"Cl 3p": 18, "Nb 4d": 14, "the rest": 68}, "shares_of_the_lowest_empty_state_percent": {"Nb 4d": 68, "Cl 3p": 25, "the rest": 7}}, "ground_state": {"method": "r²SCAN+rVV10", "program": "our DFT code", "energy_above_hull_meV_per_atom": 124, "magnetic_order": "none"}, "notes_on_the_results": {"notes": ["Part of Nb 4d lies far down, among the s bands, which pull its lower mark down to −12.0 eV, and can pull its centre too, which comes out at −4.71 eV, so neither is given as a value.", "The highest energy at which Cs 5p holds most of the states is −7.59 eV, and the next band begins 2.75 eV above that.", "The rest of the states lies in shells that aren't named, such as most elements' outer s, or in no orbital, as between the atoms. At the valence-band top it is so large that the named shells are a poor description. Most metals' empty p shells aren't projected on, so their neighbours' counts and shares take in part of that weight."]}, "run_times": {"this_property": ["Our DFT code, r²SCAN+rVV10 single point with density of states (9 atoms, 80 k-points, 640-point k-mesh for the density of states): 32 s on 16 vCPUs (Intel Xeon)."]}}